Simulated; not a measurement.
{"formula": "SrNpZrO6", "space_group": "P-31c", "property": "magnetic ground state among collinear orders", "method": {"name": "r²SCAN", "program": "dft", "known_error": "On compounds of Ce, Yb and the actinides in our tests, it told rightly whether a magnet has a net moment or is an antiferromagnet in 29 of 41, and gave moments to 30 of 43 that have no magnetic order."}, "notes": ["The moments are spins alone, and a site's is that within a sphere whose radius is about 0.4 of its atom's shortest bond.", "The values with spin–orbit coupling rest on a further run, with no atom moved and the spins started along c. All the others leave it out. A small change in an actinide's spin doesn't show that the coupling matters little.", "A partly filled 5f shell has several states in r²SCAN, and a calculation can end in one that is up to 0.1 eV per atom above the lowest, with another gap and another ranking of the magnetic orders.", "The moments on neptunium are the spins alone, without the orbital moment, which opposes the spin and is usually as large or larger. The real moments on neptunium, and their order, may be quite different, or they may vanish.", "r²SCAN puts the filled 5f levels of neptunium too high and the empty ones too low, so the real gap may be much wider than r²SCAN's, as it was by 1.5 to 2 eV in our tests of three dioxides.", "With spin–orbit coupling a gap in r²SCAN is usually too narrow, so it needn't be nearer the real one than the gap without."], "caution": "Some of these results are doubtful; see the notes after them.", "structure": {"cell": {"a": 5.633, "c": 10.291}, "sites": [["Sr", "2b", 0, 0, 0], ["Np", "2c", "1/3", "2/3", 0.25], ["Zr", "2d", "2/3", "1/3", 0.25], ["O", "12i", 0.0054, 0.3733, 0.1447]], "relaxed_in": "r²SCAN", "starting_structure": "a calculated one from the Alexandria database"}, "values": {"magnetic_order": "ferromagnetic", "kind_of_order_is_decided_in_this_method": false, "net_moment_μB_per_formula_unit": 1.0, "magnetisation_T": 0.082, "site_moments_μB": {"Np": 1.01, "O": -0.04}, "with_spin_orbit": {"sizes_of_spin_moments_μB": {"Np": 0.93}, "net_spin_moment_μB_per_formula_unit": 0.94}, "without_it_on_the_same_k_points": {"sizes_of_spin_moments_μB": {"Np": 1.01}, "net_spin_moment_μB_per_formula_unit": 1.0}, "list_of_orders": [{"order": "parallel spins", "energy_meV_per_magnetic_atom": 0}, {"order": "spins opposed in 2/3 of the Np–Np pairs at 5.63 Å and 1/3 at 6.09 Å", "energy_meV_per_magnetic_atom": 0.0}, {"order": "spins opposed in 2/3 of the Np–Np pairs at 5.63 Å and half at 6.09 Å", "energy_meV_per_magnetic_atom": 0.0}, {"order": "spins opposed in none of the Np–Np pairs at 5.63 Å and half at 6.09 Å", "energy_meV_per_magnetic_atom": 0.1}]}, "ground_state": {"method": "r²SCAN", "program": "dft", "energy_above_hull_meV_per_atom": 82}, "notes_on_the_results": {"notes": ["By their coarse meshes of k-points, the list's energies can be several meV off.", "The lowest orders that were compared lie within 1 meV per magnetic atom of each other, so in this method the crystal would order only below about 10 K, if at all, unless other pairs of spins couple more strongly.", "The magnetic order is undecided, since the lowest states are too close to rank with confidence. One of them has opposed spins and no net moment, and the values are for another.", "This is the lowest state found from seven collinear starts. The list's distances and energies, per Np, are from rougher runs with fewer k-points, on the structure relaxed from parallel spins. The list leaves out further states, from +0.1 up."]}}